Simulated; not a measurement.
{"formula": "MgS", "space_group": "Fm-3m", "property": "point defect", "of": {"defect": "Al on Mg's site"}, "method": {"name": "r²SCAN supercell at one k-point, searched from several starting structures in PBEsol, corrected for its size, and set against HSE06's band edges", "program": "VASP 6.6.1, with our DFT code for the band edges and the permittivity, and pydefect 0.10.1 for the correction", "known_error": "Twenty donors' levels were 0.15 eV from measured ones on average, but the seven deeper than 0.1 eV were 0.4 off and the worst 1.4; formation energies were 0.5 eV off for Schottky and Frenkel pairs, nearly all in halides, and a like calculation of neutral oxygen vacancies was 0.8 eV off."}, "notes": ["Charges from +1 to −1 were calculated, in a supercell of 54 atoms whose images lie 11.0 Å apart. There, at one mean-value k-point, away from Γ, VASP relaxed eight defect structures with PBEsol, and then, with r²SCAN, the best at each charge that the defect held. A relaxation stops, often at its first step in the second functional, once it is predicted to gain under 4 meV more in the first or 8 meV in the second, and that gain is counted. One that runs out of steps may have up to 50 meV left. The size correction (after Kumagai and Oba) uses a static permittivity of 14.5.", "Aligned by the mean electrostatic potential, HSE06's valence-band top lies 0.43 eV below r²SCAN's, and its conduction-band bottom 0.06 eV below r²SCAN's, whose gap is 3.43 eV with the supercell's settings. Unless it is said below, a deep level stays put while those edges move, so its depth changes by that edge's shift.", "The remaining notes are on the crystal's structure and ground state.", "The gap in r²SCAN is typically 20 to 30% too narrow, by our tests."], "caution": "Some of these results are doubtful; see the notes after them.", "structure": {"cell": {"a": 5.204}, "sites": [["Mg", "4a", 0, 0, 0], ["S", "4b", 0.5, 0.5, 0.5]], "relaxed_in": "r²SCAN", "starting_structure": "a measured one from the Crystallography Open Database"}, "values": {"host_band_gap_eV": 3.81, "stable_charges": [1, 0], "further_charges_may_be_stable": true, "transition_levels": [{"charges": "+1/0", "above_valence_band_eV": null, "below_conduction_band_eV": null}], "formation_energy_with_fermi_level_at_valence_band_top_eV": {"+1": -1.84, "0": null, "-1": 5.34}, "formation_energy_with_fermi_level_in_mid_gap_eV": 0.07, "growth_for_these_energies": {"favours_the_defect": "most", "chemical_potentials_from_elements_at_0_K_eV": {"Al": 0.0, "Mg": -1.2}, "in_equilibrium_with": ["elemental Al", "solid MgAl₂S₄ from the Materials Project"]}, "unpaired_electrons": {"+1": 0, "0": 1}}, "ground_state": {"method": "r²SCAN", "program": "our DFT code", "energy_above_hull_meV_per_atom": 0, "magnetic_order": "none"}, "notes_on_the_results": {"notes": ["It isn't known whether the defect can turn negative.", "At a charge of +1, it has 6 S at 2.47 Å, where Mg had 6 S at 2.60 Å. At a charge of 0 the defect has the localised electron. 42% of its orbital is on one Al. The Al's 6 bonds to S, of 2.47 Å, lengthen by 0.15 Å.", "The following capture's numbers are only for information, and aren't settled, since the energy of one of its two charges isn't. At a charge of 0 the defect can capture a hole from the valence-band top, which frees 3.00 eV. The atoms then move, by 2.2 amu^½ Å in mass-weighted distance, and give 1.03 eV to phonons, so the emission peaks at 1.96 eV. Of that relaxation, 0.30 eV is the correction for the cell's size, mostly for the ions' polarisation beyond it. The motion and its forces are only those within the cell. By the forces that set off that motion, the phonons' mean energy is 37 meV, and so the Huang–Rhys factor is 28. That makes the band 0.46 eV wide at half its height in the cold, and 0.59 eV at 300 K. The two states' parabolas cross 0.94 eV up, which is the classical barrier to capture without light. Any error in HSE06's gap passes into these energies.", "At a charge of 0 the electron is loosely trapped. In our tests such ones came out up to 1.1 eV deeper than in HSE06, so that charge's energy and levels aren't settled.", "These numbers aren't settled, and are only for information. With the Fermi level at the valence-band top, the formation energy came out at 1.16 eV at a charge of 0. A localised carrier's energy is from an orbital of the distorted cell without it, and moves with its band edge from r²SCAN to HSE06. Counted from the valence-band top, the runs put the level (+1/0) at 3.00 eV.", "With the Fermi level less than 1.84 eV above the valence-band top its energy is below zero, so it would form until it had pushed the Fermi level back.", "Only the nearest neighbours are listed, so longer bonds may be left out. HSE06 often makes so wide a gap too narrow, by a few tenths of an eV or, in the widest, by over 2 eV, so levels may lie further from one edge or both than is given, and one just inside the true gap may be missed. The edges' error also passes into the formation energies of charged states, and of those with a shallow or localised carrier.", "The remaining notes are on the crystal's structure and ground state.", "Learned potentials relaxed some other structures of this formula and put them higher, and DFT didn't calculate them, so one may still be lower."]}, "run_times": {"this_property": ["Our DFT code, r²SCAN single point (2 atoms, 6×6×6 k-mesh): 3 s on 4 vCPUs (Intel Xeon).", "Our DFT code, HSE06 single point with band energies (2 atoms, 5×5×5 k-mesh, bands at 3 k-points): 2 s on 16 vCPUs (AMD EPYC 9R45).", "Our DFT code, r²SCAN single point with band energies (2 atoms, 8×8×8 k-mesh, bands at 4 k-points): 6 s on 4 vCPUs (Intel Xeon).", "Our DFT code, r²SCAN DFPT Γ-point phonons, permittivity and Born charges with their ground state (2 atoms, 6×6×6 k-mesh, 6×6×6 k-mesh for the density and further k-points of its own for the field's response): 13 s on 4 vCPUs (Intel Xeon).", "pydefect, finite-size charge corrections, 11 runs: 2 to 3 s each on 4 vCPUs (AMD EPYC), summing to 24 s.", "Its runs, timed or not, include those on the perfect crystal, and any on an element, but not those behind its hull of competing phases."]}}